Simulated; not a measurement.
{"formula": "HgS", "space_group": "F-43m", "property": "point defect", "of": {"defect": "Li on Hg's site"}, "method": {"name": "r²SCAN+rVV10 supercell at one k-point, searched from several starting structures in PBEsol, corrected for its size, and set against HSE06's band edges", "program": "VASP 6.6.1, with our DFT code for the band edges and the permittivity, and pydefect 0.10.1 for the correction", "known_error": "Twenty-four acceptors' levels were 0.26 eV from measured ones on average, and mostly too deep; formation energies were 0.5 eV off for Schottky and Frenkel pairs, nearly all in halides, and a like calculation of neutral oxygen vacancies was 0.8 eV off; those tests had no host whose gap r²SCAN closes."}, "notes": ["The remaining notes are on the crystal's structure and ground state.", "A real form can lie above another if it is made at high pressure or temperature. DFT can also misrank two forms, as r²SCAN puts rutile above anatase, and hcp Co above bcc."], "caution": "Some of these results are doubtful; see the notes after them.", "values": {"host_band_gap_eV": 0.39, "stable_charges": [0, -1], "transition_levels": [{"charges": "0/-1", "above_valence_band_eV": 0.04, "below_conduction_band_eV": 0.35, "kind": "shallow acceptor"}], "formation_energy_with_fermi_level_at_valence_band_top_eV": {"+1": 0.71, "0": 0.7, "-1": 0.74}, "formation_energy_with_fermi_level_in_mid_gap_eV": 0.55, "growth_for_these_energies": {"favours_the_defect": "most", "chemical_potentials_from_elements_at_0_K_eV": {"Li": -2.27, "Hg": -0.4}, "in_equilibrium_with": ["elemental S", "solid Li₂S from the Materials Project"]}}, "structure": {"cell": {"a": 5.895}, "sites": [["Hg", "4a", 0, 0, 0], ["S", "4c", 0.25, 0.25, 0.25]], "relaxed_in": "r²SCAN+rVV10", "starting_structure": "a measured one from the Crystallography Open Database"}, "ground_state": {"method": "r²SCAN+rVV10", "program": "our DFT code", "energy_above_hull_meV_per_atom": 42, "magnetic_order": "none"}, "notes_on_the_results": {"notes": ["Charges from +1 to −1 were calculated, in a supercell of 54 atoms whose images lie 12.5 Å apart. There, at one mean-value k-point, away from Γ, VASP relaxed eight defect structures with PBEsol, and then, with r²SCAN+rVV10, the best at each charge that the defect held. A relaxation stops, often at its first step in the second functional, once it is predicted to gain under 4 meV more in the first or 8 meV in the second, and that gain is counted. One that runs out of steps may have up to 50 meV left. The size correction (after Kumagai and Oba) uses a static permittivity of 18.9, from our DFT code's perturbation theory with r²SCAN. That functional gives this crystal next to no gap, so the permittivity is a rough one, from a coarse k-mesh that avoids the points of high symmetry, and with the response to a field in HSE06.", "Aligned by the mean electrostatic potential, HSE06's valence-band top lies 0.32 eV below r²SCAN+rVV10's, and its conduction-band bottom 0.07 eV above r²SCAN+rVV10's, whose gap is 0.00 eV with the supercell's settings. Since its bands meet or nearly do, r²SCAN+rVV10's edges needn't be the same states as HSE06's, so whatever rests on them is rough. Spin–orbit coupling is left out, and may narrow that gap by up to a few tenths of an eV. Unless it is said below, a deep level stays put while those edges move, so its depth changes by that edge's shift.", "The level (0/−1) is shallow: no deeper state of its hole was found by a search that began in PBEsol, and a hydrogen-like model with a calculated band mass of 1.2 free-electron masses binds it by roughly 0.045 eV. No positive state was found to be stable in the gap (though +1 misses by only 0.01 eV).", "At a charge of −1, it has 4 S at 2.44 Å, where Hg had 4 S at 2.55 Å.", "At a charge of +1 it or the atoms near it can rearrange, but the best such structure that was found misses being stable by 0.01 eV where it comes nearest: it has 4 S at 2.34 to 2.43 Å, where Hg had 4 S at 2.55 Å, and lies 0.6 Å off the site, and 2 S atoms have moved 1.0 to 1.1 Å off their sites.", "Places off the site weren't searched at a charge of −1, and so small an ion may lie lower at one. With so narrow a gap in r²SCAN the bands are far from parabolic, so the band mass is rough, and so is a shallow level's depth. Only the nearest neighbours are listed, so longer bonds may be left out.", "The remaining notes are on the crystal's structure and ground state.", "The crystal lies 42 meV per atom above another structure of this formula, a measured one (COD 9012082) in space group P3_221.", "The ground state's bands, in r²SCAN+rVV10, touch or overlap only slightly, and that functional can close a real gap."]}, "run_times": {"this_property": ["Our DFT code, r²SCAN single point, 2 runs (2 atoms): 3 s (6×6×6 k-mesh) and 6 s (16×16×16 k-mesh) on 4 vCPUs (AMD EPYC).", "Our DFT code, r²SCAN single point with band energies, 4 runs (2 atoms): from 3 s (1,024 k-points, bands at 2 k-points) to 8 s (1,024 k-points, bands at 413 k-points) on 4 vCPUs (AMD EPYC), summing to 21 s.", "Our DFT code, HSE06 single point (2 atoms, 7×7×7 k-mesh): 6 s on 16 vCPUs (AMD EPYC).", "Our DFT code, HSE06 single point with band energies, 2 runs (2 atoms, 7×7×7 k-mesh, bands at 2 k-points): 10 to 11 s each on 16 vCPUs (AMD EPYC).", "Our DFT code, r²SCAN DFPT permittivity and Born charges with their ground state, stopped by an error (2 atoms, 6×6×6 k-mesh): 4 s on 16 vCPUs (AMD EPYC).", "Our DFT code, HSE06 DFPT permittivity and Born charges with their ground state (2 atoms, 6×6×6 k-mesh): 3.8 min on 16 vCPUs (AMD EPYC).", "Our DFT code, r²SCAN DFPT Γ-point phonons with their ground state (2 atoms, 6×6×6 k-mesh): 19 s on 4 vCPUs (AMD EPYC).", "pydefect, finite-size charge corrections, 7 runs: 2 to 4 s each on 4 vCPUs (AMD EPYC), summing to 20 s.", "Its runs, timed or not, include those on the perfect crystal, and any on an element, but not those behind its hull of competing phases."]}}